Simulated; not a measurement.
{"molecule": "ReO2(OH)", "what": "How hydroxodioxorhenium ionises, takes up an electron and breaks into ions, in the gas", "formula": "HO3Re", "ligands": {"OH": "hydroxo"}, "about": "Each species is calculated as one molecule in vacuum, in its lowest form found. Molecules are chosen to fill series, and some have never been made.", "series": ["The ions of MO2(OH), in the gas", "The ions of ReO2X, in the gas", "The ions of ReOₙ(OH), in the gas", "Ions by the loss of O from MO2(OH), in the gas", "Ions by the loss of O from ReO2X, in the gas", "Ions by the loss of O from ReOₙ(OH), in the gas", "Ions by the loss of OH from MO2(OH), in the gas", "Ions by the loss of X from ReO2X, in the gas", "Ions by the loss of OH from ReOₙ(OH), in the gas"], "method": {"program": "PySCF 2.15.1, with density fitting. Our own code converges most of its orbitals, by direct minimisation, moves the atoms, and does some of its sums in a faster order.", "structures": "Relaxed in ωB97X-D3(BJ) and def2-TZVP (def2-SVP on C and H past 12 atoms), with core potentials beyond Kr, and with diffuse s and p functions for an anion. Differences of its forces gave the harmonic vibrations. Hirshfeld's charges and spins rest on spherical, spin-restricted Hartree–Fock atoms in their ground configurations, with fractional fillings.", "search": "A neutral's shapes, conformers and spins were searched with the learned potential OrbMol-v2, and then with DFT. Each ion was relaxed in its likely spins, first in def2-SVP, from the neutral's structure, from forms that the potential proposed and, with up to 8 atoms, from stretched and bent ones. It's the lowest form that any start reached, even if its bonds changed. Other isomers weren't searched for, and may lie lower.", "energies": "Differences of single points on those structures, with all electrons and scalar relativity (X2C), in x2c-TZVPPall with diffuse s, p and d functions (on H, x2c-TZVPall with a diffuse s). Each electronic state is the lowest found in ωB97X-D3(BJ), and the other methods start from it. Open shells are unrestricted, and so is a singlet where that was found to lower it. The main method is ωB97M-V, whose VV10 term is added after convergence, and B2GP-PLYP is a double hybrid. Each species has the spin that is lowest in ωB97M-V, unless all three other functionals put another lower. PBE0, and r²SCAN more so, tend to spread a hole or an extra electron too widely, which makes such ions too stable. An anion counts only if it holds its electron, in ωB97M-V and at its own structure, since the energy of one that doesn't depends on the basis.", "CCSD(T)": "On BHandHLYP's determinant of the same state, in x2c-QZVPPall with diffuse s to f functions (on H, x2c-TZVPPall with diffuse s and p). The empty orbitals are cut to the natural ones with fillings over about 10⁻⁴, and MP2 adds the rest. The valence is correlated, with the outer core of groups 1 to 12 and the filled d shell of groups 13 and 14. It isn't extrapolated to a complete basis.", "shared_terms": "Every method's value includes the same spin–orbit shift, from two-component X2C with Boettger's screening, in a split-valence basis, with 30% exact and 70% non-collinear Slater exchange, whose spin part is scaled where a transition metal's spin would otherwise change. In tests that scaling itself lowered a state by up to 0.14 eV (2% of an ionisation energy), and which states had it isn't recorded. The shift can also miss much of a degenerate level's lowering, which matters most in small radicals of heavy metals. Adiabatic values and thresholds are for 0 K, with the same unscaled zero-point energies. Vertical ones have none. An affinity is positive where the anion lies below the neutral.", "neutrals_whose_search_was_refined_in_PBE0-D3(BJ)_in_dft": ["OH"]}, "checks_against_measurements": ["On 24 measured vertical ionisation energies of transition metals' compounds (d⁰ and d¹⁰ halides and oxides, metallocenes and two carbonyls), ωB97M-V is off by a mean of 0.22 eV (2.3%), which passes the limit of 5% that was set beforehand, as do its trends. It had no case like this one, so this counts as unchecked.", "On 23 measured adiabatic ionisation energies of transition metals' compounds (small oxides, carbonyls, Cp compounds and three monofluorides), ωB97M-V is off by a mean of 0.22 eV (2.9%), which passes the limit of 5% that was set beforehand, as do its trends. It had no case like this one, so this counts as unchecked.", "On 36 measured adiabatic electron affinities of transition metals' compounds (mostly oxides and carbonyls, with only two halides), ωB97M-V is off by a mean of 0.20 eV (9.8%), which passes the limit of 12% that was set beforehand, as do its trends. It had no case like this one, so this counts as unchecked.", "On 14 measured vertical detachment energies (two thirds of them of metal halides' closed-shell anions), ωB97M-V is off by a mean of 0.13 eV (2.7%), but that is too few to judge. It gave no value for 1 more. Its mean signed error is -2.0%, and its largest is 0.22 eV. Its differences between related molecules are 17% off, and 5 of the 5 that are clearly not zero have the right sign. The other methods' mean errors are PBE0-D3(BJ) 11.1% on 14, r²SCAN-D4 15.0% on 14, B2GP-PLYP-D3(BJ) 5.4% on 14, CCSD(T) 1.2% on 14.", "On 16 measured thresholds of dissociative ionisation (of halomethanes, three hydrides and three carbonyls), ωB97M-V is off by a mean of 0.25 eV (2.1%), which passes the limit of 3% that was set beforehand, as do its trends. It had no case like this one, so this counts as unchecked.", "Vertical affinities and the other thresholds have no check of their own."], "check_of_the_search": "120 of these molecules, of up to 25 atoms, were drawn at random and calculated again from other starts, with twice the search. Of 63 main-group ones, 59 kept their ionisation energies and adiabatic affinity within 0.05 eV (about 0.5% of an ionisation energy), and in 1 a value changed by over 0.2 eV or only one search found the ion. Of 57 with a transition metal, 54 kept their ionisation energies and adiabatic affinity within 0.05 eV (about 0.5% of an ionisation energy), and in none a value changed by over 0.2 eV or only one search found the ion.", "check_in_a_second_code": "Psi4 1.11 repeated ωB97M-V's single points for 56 small molecules drawn at random, from its own first guess and with no search for the electronic state. Of 99 adiabatic ionisation energies and affinities, 88 agree within 0.02 eV (about 0.2% of an ionisation energy, or 1% of an affinity), and 9 differ by over 0.1 eV. In 8 of those Psi4's total energies are the higher, as they would be if it stopped in a higher state. The median difference is 0.3 meV. ", "doubts": ["Some of these results are doubtful; see the notes after them."], "ionisation": {"vertical_ionisation_energy": {"eV": {"ωB97M-V": 9.78, "PBE0-D3(BJ)": 9.59, "r²SCAN-D4": 9.42, "B2GP-PLYP-D3(BJ)": 9.91, "CCSD(T)": 9.59}, "agreement": "They agree on its sign, and span 0.49 eV (5% of ωB97M-V's).", "of_which_eV": {"spin–orbit": 0.08}}, "adiabatic_ionisation_energy": {"eV": {"ωB97M-V": 9.58, "PBE0-D3(BJ)": 9.38, "r²SCAN-D4": 9.22, "B2GP-PLYP-D3(BJ)": 9.38, "CCSD(T)": 9.47}, "agreement": "They agree on its sign, and span 0.36 eV (4% of ωB97M-V's).", "of_which_eV": {"zero-point": 0.0, "spin–orbit": 0.04}}, "the_ion's_relaxation_from_the_neutral's_structure_in_ωB97M-V_eV": -0.15, "the_orbital_that_is_emptied_in_ωB97M-V": {"percent_on": {"Re 5d": 62, "Re 6s": 29, "O 2p": 8}, "rms_radius_Å": 1.4, "without_that_electron_it_is_a": "doublet"}}, "attachment": {"vertical_electron_affinity": {"eV": {"ωB97M-V": 1.28, "PBE0-D3(BJ)": 1.24, "r²SCAN-D4": 1.12, "B2GP-PLYP-D3(BJ)": 1.04, "CCSD(T)": 1.1}, "agreement": "They agree on its sign, and span 0.24 eV (19% of ωB97M-V's).", "of_which_eV": {"spin–orbit": -0.03}}, "adiabatic_electron_affinity": {"eV": {"ωB97M-V": 1.88, "PBE0-D3(BJ)": 1.82, "r²SCAN-D4": 1.76, "B2GP-PLYP-D3(BJ)": 1.69, "CCSD(T)": 1.79}, "agreement": "They agree on its sign, and span 0.19 eV (10% of ωB97M-V's).", "of_which_eV": {"zero-point": 0.02, "spin–orbit": -0.05}}, "anion's_vertical_detachment_energy": {"eV": {"ωB97M-V": 2.46, "PBE0-D3(BJ)": 2.38, "r²SCAN-D4": 2.21, "B2GP-PLYP-D3(BJ)": 2.28, "CCSD(T)": 2.31}, "agreement": "They agree on its sign, and span 0.25 eV (10% of ωB97M-V's).", "of_which_eV": {"spin–orbit": -0.14}}, "the_ion's_relaxation_from_the_neutral's_structure_in_ωB97M-V_eV": -0.6, "the_extra_electron's_orbital_in_the_relaxed_anion_in_ωB97M-V": {"percent_on": {"Re 5d": 71, "O 2p": 20}, "rms_radius_Å": 1.4, "note": "One of the two states is a broken-symmetry singlet, which can make this orbital too local.", "without_that_electron_it_is_a": "singlet"}}, "breaking": {"a_threshold_is": "The least energy that an electron has to bring, for two parts at rest in their lowest forms. An ion can appear later than that, since no barrier or rate of breaking is calculated, and attachment happens only at the molecule's resonances, which aren't calculated either. A negative threshold means that the step gives out energy. To break a bond into neutrals or an ion pair, an electron usually has to excite the molecule first, which can take several eV more than the energy given. Only the breaks that are listed were calculated, and another, such as one within a ligand or the loss of H2 or HX, may need less.", "breaks": [{"parts": [{"species": "ReO(OH)", "name": "hydroxooxorhenium", "spins": {"ReO(OH)": "triplet", "ReO(OH)⁺": "quartet", "ReO(OH)⁻": "doublet"}, "in_ωB97M-V_eV": {"adiabatic ionisation energy": 8.56, "adiabatic electron affinity": 1.68}}, {"species": "O", "name": "oxygen atom", "spins": {"O": "triplet", "O⁺": "quartet", "O⁻": "doublet"}, "in_ωB97M-V_eV": {"adiabatic ionisation energy": 13.79, "adiabatic electron affinity": 1.47}}], "thresholds": [{"bond dissociation energy at 0 K": "ReO2(OH) → ReO(OH) + O", "eV": {"ωB97M-V": 6.75, "PBE0-D3(BJ)": 6.82, "r²SCAN-D4": 7.2, "B2GP-PLYP-D3(BJ)": 7.17, "CCSD(T)": 6.99}, "agreement": "They agree on its sign, and span 0.45 eV (7% of ωB97M-V's).", "of_which_eV": {"zero-point": -0.1, "spin–orbit": -0.04}}, {"dissociative ionisation": "e⁻ + ReO2(OH) → ReO(OH)⁺ + O + 2 e⁻", "eV": {"ωB97M-V": 15.31, "PBE0-D3(BJ)": 15.13, "r²SCAN-D4": 15.46, "B2GP-PLYP-D3(BJ)": 15.58, "CCSD(T)": 15.38}, "agreement": "They agree on its sign, and span 0.45 eV (3% of ωB97M-V's).", "of_which_eV": {"zero-point": -0.08, "spin–orbit": 0.05}, "dissociation_energy_of_ReO2(OH)⁺_into_these_in_ωB97M-V_eV": 5.72}, {"dissociative ionisation": "e⁻ + ReO2(OH) → ReO(OH) + O⁺ + 2 e⁻", "eV": {"ωB97M-V": 20.53, "PBE0-D3(BJ)": 20.65, "r²SCAN-D4": 20.89, "B2GP-PLYP-D3(BJ)": 20.82, "CCSD(T)": 20.49}, "agreement": "They agree on its sign, and span 0.40 eV (2% of ωB97M-V's).", "of_which_eV": {"zero-point": -0.1, "spin–orbit": -0.04}, "dissociation_energy_of_ReO2(OH)⁺_into_these_in_ωB97M-V_eV": 10.95}, {"dissociative attachment": "e⁻ + ReO2(OH) → ReO(OH)⁻ + O", "eV": {"ωB97M-V": 5.06, "PBE0-D3(BJ)": 5.19, "r²SCAN-D4": 5.61, "B2GP-PLYP-D3(BJ)": 5.43, "CCSD(T)": 5.19}, "agreement": "They agree on its sign, and span 0.55 eV (11% of ωB97M-V's).", "of_which_eV": {"zero-point": -0.13, "spin–orbit": -0.17}, "dissociation_energy_of_ReO2(OH)⁻_into_these_in_ωB97M-V_eV": 6.94}, {"dissociative attachment": "e⁻ + ReO2(OH) → ReO(OH) + O⁻", "eV": {"ωB97M-V": 5.28, "PBE0-D3(BJ)": 5.45, "r²SCAN-D4": 5.71, "B2GP-PLYP-D3(BJ)": 5.8, "CCSD(T)": 5.6}, "agreement": "They agree on its sign, and span 0.52 eV (10% of ωB97M-V's).", "of_which_eV": {"zero-point": -0.1, "spin–orbit": -0.04}, "dissociation_energy_of_ReO2(OH)⁻_into_these_in_ωB97M-V_eV": 7.16}, {"ion pair": "e⁻ + ReO2(OH) → ReO(OH)⁺ + O⁻ + e⁻", "eV": {"ωB97M-V": 13.84, "PBE0-D3(BJ)": 13.76, "r²SCAN-D4": 13.97, "B2GP-PLYP-D3(BJ)": 14.2, "CCSD(T)": 13.99}, "agreement": "They agree on its sign, and span 0.44 eV (3% of ωB97M-V's).", "of_which_eV": {"zero-point": -0.08, "spin–orbit": 0.05}}]}, {"parts": [{"species": "ReO2", "name": "rhenium dioxide", "spins": {"ReO2": "quartet", "ReO2⁺": "triplet", "ReO2⁻": "triplet"}, "in_ωB97M-V_eV": {"adiabatic ionisation energy": 9.34, "adiabatic electron affinity": 2.61}}, {"species": "OH", "name": "hydroxyl radical", "spins": {"OH": "doublet", "OH⁺": "triplet", "OH⁻": "singlet"}, "in_ωB97M-V_eV": {"adiabatic ionisation energy": 12.98, "adiabatic electron affinity": 1.7}}], "thresholds": [{"bond dissociation energy at 0 K": "ReO2(OH) → ReO2 + OH", "eV": {"ωB97M-V": 5.25, "PBE0-D3(BJ)": 5.05, "r²SCAN-D4": 5.17, "B2GP-PLYP-D3(BJ)": 5.35, "CCSD(T)": 5.22}, "agreement": "They agree on its sign, and span 0.30 eV (6% of ωB97M-V's).", "of_which_eV": {"zero-point": -0.15, "spin–orbit": 0.03}}, {"dissociative ionisation": "e⁻ + ReO2(OH) → ReO2⁺ + OH + 2 e⁻", "eV": {"ωB97M-V": 14.59, "PBE0-D3(BJ)": 14.35, "r²SCAN-D4": 14.35, "B2GP-PLYP-D3(BJ)": 14.31, "CCSD(T)": 14.4}, "agreement": "They agree on its sign, and span 0.28 eV (2% of ωB97M-V's).", "of_which_eV": {"zero-point": -0.14, "spin–orbit": -0.01}, "dissociation_energy_of_ReO2(OH)⁺_into_these_in_ωB97M-V_eV": 5.0}, {"dissociative ionisation": "e⁻ + ReO2(OH) → ReO2 + OH⁺ + 2 e⁻", "eV": {"ωB97M-V": 18.22, "PBE0-D3(BJ)": 18.01, "r²SCAN-D4": 18.17, "B2GP-PLYP-D3(BJ)": 18.28, "CCSD(T)": 18.15}, "agreement": "They agree on its sign, and span 0.27 eV (1% of ωB97M-V's).", "of_which_eV": {"zero-point": -0.19, "spin–orbit": 0.03}, "dissociation_energy_of_ReO2(OH)⁺_into_these_in_ωB97M-V_eV": 8.64}, {"dissociative attachment": "e⁻ + ReO2(OH) → ReO2⁻ + OH", "eV": {"ωB97M-V": 2.64, "PBE0-D3(BJ)": 2.69, "r²SCAN-D4": 2.89, "B2GP-PLYP-D3(BJ)": 2.91, "CCSD(T)": 2.75}, "agreement": "They agree on its sign, and span 0.27 eV (10% of ωB97M-V's).", "of_which_eV": {"zero-point": -0.16, "spin–orbit": -0.01}, "dissociation_energy_of_ReO2(OH)⁻_into_these_in_ωB97M-V_eV": 4.52}, {"dissociative attachment": "e⁻ + ReO2(OH) → ReO2 + OH⁻", "eV": {"ωB97M-V": 3.54, "PBE0-D3(BJ)": 3.47, "r²SCAN-D4": 3.56, "B2GP-PLYP-D3(BJ)": 3.61, "CCSD(T)": 3.44}, "agreement": "They agree on its sign, and span 0.17 eV (5% of ωB97M-V's).", "of_which_eV": {"zero-point": -0.15, "spin–orbit": 0.03}, "dissociation_energy_of_ReO2(OH)⁻_into_these_in_ωB97M-V_eV": 5.42}, {"ion pair": "e⁻ + ReO2(OH) → ReO2⁺ + OH⁻ + e⁻", "eV": {"ωB97M-V": 12.88, "PBE0-D3(BJ)": 12.77, "r²SCAN-D4": 12.74, "B2GP-PLYP-D3(BJ)": 12.57, "CCSD(T)": 12.62}, "agreement": "They agree on its sign, and span 0.31 eV (2% of ωB97M-V's).", "of_which_eV": {"zero-point": -0.13, "spin–orbit": -0.01}}]}], "notes": ["In ωB97M-V the lowest dissociative ionisation here is e⁻ + ReO2(OH) → ReO2⁺ + OH + 2 e⁻, at 14.59 eV. It's the lowest in the other methods too.", "In ωB97M-V the lowest dissociative attachment here is e⁻ + ReO2(OH) → ReO2⁻ + OH, at 2.64 eV. It's the lowest in the other methods too."]}, "structures": [{"species": "ReO2(OH)", "spin": "singlet", "spins_relaxed": ["singlet", "triplet"], "starts_relaxed": {"by the learned potential": 50, "by DFT": 10}, "in_ωB97X-D3(BJ)": {"parts": [{"part": "Re", "count": 1, "Hirshfeld_charge_e": 0.62}, {"part": "O", "count": 2, "distances_Å": {"Re–O": 1.68}, "Hirshfeld_charge_e": -0.29}, {"part": "OH", "count": 1, "distances_Å": {"Re–O": 1.845}, "Hirshfeld_charge_e": -0.06}], "angles_degrees": {"O–Re–O": [115, 120, 125]}, "zero_point_energy_eV": 0.528, "harmonic_wavenumbers_cm⁻¹": "140 218 327 470 510 781 1048 1111 3908", "atoms_Å": "Re 0.000 0.000 0.000; O -1.447 -0.147 -0.840; O -0.156 0.594 1.562; O 1.661 -0.439 -0.672; H 1.929 -0.787 -1.527"}}, {"species": "ReO2(OH)⁺", "spin": "doublet", "⟨S²⟩_in_ωB97M-V": 0.75, "starts_relaxed": {"by the learned potential": 22, "by DFT": 7}, "in_ωB97X-D3(BJ)": {"parts": [{"part": "Re", "count": 1, "Hirshfeld_charge_e": 1.17, "Hirshfeld_spin": 0.91}, {"part": "O", "count": 2, "distances_Å": {"Re–O": 1.657}, "Hirshfeld_charge_e": -0.13, "Hirshfeld_spin": 0.02}, {"part": "OH", "count": 1, "distances_Å": {"Re–O": 1.796}, "Hirshfeld_charge_e": 0.09, "Hirshfeld_spin": 0.02}], "angles_degrees": {"O–Re–O": [110, 116, 120]}, "zero_point_energy_eV": 0.526, "harmonic_wavenumbers_cm⁻¹": "148 220 251 369 600 877 1096 1147 3780", "atoms_Å": "Re 0.000 0.000 0.000; O -1.472 -0.665 -0.371; O 0.193 0.059 1.644; O 1.381 -0.486 -1.041; H 2.211 -0.981 -1.119"}}, {"species": "ReO2(OH)⁻", "spin": "doublet", "⟨S²⟩_in_ωB97M-V": 0.75, "spins_relaxed": ["doublet", "quartet"], "starts_relaxed": {"by the learned potential": 26, "by DFT": 8}, "in_ωB97X-D3(BJ)": {"parts": [{"part": "Re", "count": 1, "Hirshfeld_charge_e": 0.19, "Hirshfeld_spin": 0.84}, {"part": "O", "count": 2, "distances_Å": {"Re–O": 1.72}, "Hirshfeld_charge_e": -0.46, "Hirshfeld_spin": 0.04}, {"part": "OH", "count": 1, "distances_Å": {"Re–O": 1.945}, "Hirshfeld_charge_e": -0.28, "Hirshfeld_spin": 0.08}], "angles_degrees": {"O–Re–O": [118, 125]}, "zero_point_energy_eV": 0.506, "harmonic_wavenumbers_cm⁻¹": "173 200 286 373 632 743 924 1016 3823", "atoms_Å": "Re 0.000 0.000 0.000; O -1.444 -0.055 -0.934; O 0.077 0.468 1.654; O 1.666 -0.484 -0.880; H 1.833 -1.428 -0.784"}}], "notes_on_the_results": {"doubts": ["CCSD(T) is unsure, since its triples move it by 0.65 eV for e⁻ + ReO2(OH) → ReO(OH) + O⁺ + 2 e⁻ (and over 0.6 eV for 1 more threshold).", "The singlet of ReO2⁺ lies too close to its triplet to be sure of its spin.", "In the reference determinant of B2GP-PLYP-D3(BJ), ReO2(OH)⁺ at the neutral's structure is a mixture of spins (⟨S²⟩ is 1.01, against 0.75 for a pure doublet), which makes B2GP-PLYP-D3(BJ) less sure.", "In ωB97M-V, ReO2(OH) at the anion's structure is a mixture of spins (⟨S²⟩ is 0.33, against 0.00 for a pure singlet), and no energy is corrected for that."]}, "run_times": ["search over shapes, conformers and spins, with the learned potential OrbMol-v2, 3 runs (3 to 5 atoms): 13 to 29 s each on 4 vCPUs (AMD EPYC).", "ωB97X-D3(BJ) relaxations of a neutral species, with its vibrations, and its single points in four functionals and with spin–orbit coupling, and its ions at that structure, its Hartree–Fock orbitals and its dipole in small fields, in PySCF, 5 runs (1 to 5 atoms): 21 to 753 s each on 4 vCPUs (AMD EPYC).", "CCSD(T) in a quadruple-zeta basis, in PySCF, 6 runs (5 atoms): 78 to 635 s each on 16 vCPUs (AMD EPYC, Intel Xeon).", "search over the ions' shapes, conformers and spins, with the learned potential OrbMol-v2, 3 runs (3 to 5 atoms): 18 to 28 s each on 4 vCPUs (AMD EPYC).", "ωB97X-D3(BJ) relaxations of a cation, with its vibrations, and its single points in four functionals and with spin–orbit coupling, in PySCF, 5 runs (1 to 5 atoms): 7 to 669 s each on 4 vCPUs (AMD EPYC, Intel Xeon).", "ωB97X-D3(BJ) relaxations of an anion, with its vibrations, and its single points in four functionals and with spin–orbit coupling, in PySCF, 5 runs (1 to 5 atoms): 10 to 794 s each on 4 vCPUs (AMD EPYC, Intel Xeon).", "CCSD(T) in a quadruple-zeta basis, in PySCF, 12 runs (3 to 4 atoms): 125 to 335 s each on 8 vCPUs (AMD EPYC, Intel Xeon).", "CCSD(T) in a quadruple-zeta basis, in PySCF, 6 runs (1 to 2 atoms): 5 to 10 s each on 4 vCPUs (AMD EPYC).", "a repeat of two charges' ωB97M-V single points, for the orbital between them, in PySCF (5 atoms): 77 s on 4 vCPUs (AMD EPYC)."]}